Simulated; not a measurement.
{"formula": "CsAu3Si", "space_group": "C2/m", "property": "plasma frequency and Fermi velocity", "method": {"name": "r²SCAN", "program": "The DFT code and BoltzTraP2 26.3.1", "known_error": "In our tests on 28 metals, its plasma frequencies missed the measured ones by 13% in the median and were mostly too high, most of all in the magnets Fe and FeSn, at 1.7 and 2.6 times the measured."}, "notes": ["BoltzTraP2 interpolated the bands from 224 irreducible k-points. The sums over the Fermi surface are at 300 K, without spin–orbit coupling. The plasma frequency is Drude's, unscreened. All electrons are taken to have one mean free path λ, which isn't calculated. Correlations that make electrons heavier are left out."], "structure": {"cell": {"a": 11.372, "b": 7.405, "c": 7.539, "beta": 122.66}, "sites": [["Cs", "4i", 0.3278, 0, 0.4958], ["Au", "2a", 0, 0, 0], ["Au", "2c", 0, 0, 0.5], ["Au", "8j", 0.1279, 0.3145, 0.0032], ["Si", "4i", 0.1611, 0, 0.8757]], "relaxed_in": "r²SCAN", "starting_structure": "a calculated one from the Open Quantum Materials Database"}, "values": {"plasma_frequency_eV": 3.12, "rms_fermi_velocity_1e5_m_per_s": 6.66, "resistivity_times_mean_free_path_1e-16_ohm_m2": 36.2, "lowest_plasma_frequency_eV": 1.55, "highest_plasma_frequency_eV": 4.41, "resistivity_times_mean_free_path_along_best_axis_1e-16_ohm_m2": 20.2, "resistivity_times_mean_free_path_along_worst_axis_1e-16_ohm_m2": 107}, "ground_state": {"method": "r²SCAN", "program": "dft", "energy_above_hull_meV_per_atom": 2, "magnetic_order": "none"}, "notes_on_the_results": {"notes": ["The plasma frequency is 4.41 eV along a, 2.71 along b and 1.55 normal to the ab plane, with a root mean square of 3.12. On their own k-mesh, these sums have 0.22 states per eV and atom at the Fermi level.", "The resistivity times λ is 20.2 × 10⁻¹⁶ Ω m² at 2° from a, 41.6 along b and 107 at 2° from the normal to the ab plane, with a harmonic mean of 36.2."]}, "run_times": {"this_property": ["r²SCAN single point with band energies, 3 runs (10 atoms, 180 k-points): from 14 s (bands at 88 k-points) to 33 s (bands at 320 k-points) on 16 vCPUs (Intel Xeon), summing to 68 s.", "BoltzTraP2, band interpolation and Boltzmann transport, 2 runs (10 atoms, 3 bands): 2 s (88 irreducible k-points) and 3 s (224 irreducible k-points) on 4 vCPUs (AMD EPYC).", "Together these used 18 vCPU-minutes."]}}